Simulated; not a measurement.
{"formula": "CoZn3", "space_group": "P6_3/mmc", "property": "Bader charges", "method": {"name": "r²SCAN, with Bader's analysis of the density", "program": "our DFT code", "known_error": "In our tests on over 100 crystals, our DFT code's and VASP's mean charges of an element differed by 0.01 e in the median, and by about 0.3 e at most, in perchlorates, where our DFT code's match a calculation with all the electrons."}, "notes": ["A Bader charge is not an oxidation state: in a salt it's usually smaller, and in an alloy it also counts how the atoms share the space.", "Our own script averages the atoms' charges, and gives any maximum of the density on a bond between two like atoms of a non-metal or metalloid to those atoms.", "Electrons between the atoms, as in an electride, count as an atom's unless the density has a maximum there.", "The remaining notes are on the crystal's structure and ground state.", "r²SCAN puts the magnetic metals Cr, Fe and Co too low in energy beside many of their compounds, so one that has been made can seem unstable, most of all where that element is among its competing phases.", "r²SCAN can give a metal moments that are too large, or that the real one lacks, and can choose the wrong order."], "caution": "The crystal's structure or ground state is in some doubt; see the notes after the results.", "values": {"mean_charges_e": {"Co": -0.12, "Zn": 0.04}, "mean_basin_volumes_Å3": {"Co": 12.9, "Zn": 12.8}}, "structure": {"cell": {"a": 5.274, "c": 4.252}, "sites": [["Co", "2c", "1/3", "2/3", 0.25], ["Zn", "6h", 0.8299, 0.6598, 0.25]], "relaxed_in": "r²SCAN", "starting_structure": "a calculated one from the Alexandria database"}, "ground_state": {"method": "r²SCAN", "program": "our DFT code", "energy_above_hull_meV_per_atom": 58, "magnetic_order": "antiferromagnetic"}, "notes_on_the_results": {"notes": ["The remaining notes are on the crystal's structure and ground state.", "Another structure of this formula, one from the Materials Project in space group I4/mmm, lies 24 meV per atom below the crystal.", "In its magnetic order, a distortion shifts atoms by up to 0.09 Å, which is averaged out in the structure that is given."]}, "run_times": {"this_property": ["Our DFT code, r²SCAN single point with Bader charges (16 atoms, 450 k-points, spin-polarised): 67 s on 16 vCPUs (AMD EPYC)."]}}